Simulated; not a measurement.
{"formula": "Ba3Pd7In2", "space_group": "R-3m", "property": "plasma frequency and Fermi velocity", "method": {"name": "r²SCAN", "program": "The DFT code and BoltzTraP2 26.3.1", "known_error": "In our tests on 28 metals, its plasma frequencies missed the measured ones by 13% in the median and were mostly too high, most of all in the magnets Fe and FeSn, at 1.7 and 2.6 times the measured."}, "notes": ["BoltzTraP2 interpolated the bands from 1794 irreducible k-points. The sums over the Fermi surface are at 300 K, without spin–orbit coupling. The plasma frequency is Drude's, unscreened. All electrons are taken to have one mean free path λ, which isn't calculated. Correlations that make electrons heavier are left out."], "structure": {"cell": {"a": 5.858, "c": 26.549}, "sites": [["Ba", "3a", 0, 0, 0], ["Ba", "6c", 0, 0, 0.1399], ["Pd", "3b", 0, 0, 0.5], ["Pd", "18h", 0.1633, 0.8367, 0.414], ["In", "6c", 0, 0, 0.3313]], "relaxed_in": "r²SCAN", "starting_structure": "a calculated one from the Alexandria database"}, "values": {"plasma_frequency_eV": 3.13, "rms_fermi_velocity_1e5_m_per_s": 4.57, "resistivity_times_mean_free_path_1e-16_ohm_m2": 24.2, "lowest_plasma_frequency_eV": 2.65, "highest_plasma_frequency_eV": 3.92, "resistivity_times_mean_free_path_along_best_axis_1e-16_ohm_m2": 16.2, "resistivity_times_mean_free_path_along_worst_axis_1e-16_ohm_m2": 32.1}, "ground_state": {"method": "r²SCAN", "program": "dft", "energy_above_hull_meV_per_atom": 46, "magnetic_order": "none"}, "notes_on_the_results": {"notes": ["The plasma frequency is 2.65 eV in the ab plane and 3.92 along c, with a root mean square of 3.13. On their own k-mesh, these sums have 0.39 states per eV and atom at the Fermi level.", "The resistivity times λ is 32.1 × 10⁻¹⁶ Ω m² in the ab plane and 16.2 along c, with a harmonic mean of 24.2."]}, "run_times": {"this_property": ["r²SCAN single point with band energies (12 atoms, 196 k-points, bands at 40 k-points): 27 s on 4 vCPUs (Intel Xeon).", "r²SCAN single point with band energies, 9 runs (12 atoms, 196 k-points): from 8 s (bands at 98 k-points) to 46 s (bands at 897 k-points) on 16 vCPUs (AMD EPYC), summing to 4.2 min.", "BoltzTraP2, band interpolation and Boltzmann transport, 5 runs (12 atoms, 4 bands): from 3 s (40 irreducible k-points) to 17 s (1,794 irreducible k-points) on 4 vCPUs (Intel Xeon), summing to 34 s.", "Together these used 71 vCPU-minutes."]}}